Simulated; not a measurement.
{"formula": "MgHfZrIn", "space_group": "P4/nmm", "property": "electric field gradients and quadrupole couplings", "method": {"name": "r²SCAN", "program": "dft", "known_error": "In our tests on 74 crystals, 83 quadrupole couplings of various elements lay typically 10% from the measured ones, and within 25% four times in five, though small ones can be far off."}, "notes": ["The gradients are for atoms at rest. Vzz is the tensor's principal value of largest size. A coupling is the size of eQVzz/h, for the isotope's tabulated quadrupole moment Q (Stone, IAEA, INDC(NDS)-0833, 2021).", "Spin–orbit coupling is left out, which can move the gradients at and beside Hf and In. In our tests it moved some heavy elements' by next to nothing, and Bi's in Bi₂Se₃ by over half."], "caution": "Some of these results are doubtful; see the notes after them.", "structure": {"origin_choice": 2, "cell": {"a": 4.417, "c": 9.02}, "sites": [["Mg", "2a", 0.75, 0.25, 0], ["Hf", "2b", 0.75, 0.25, 0.5], ["Zr", "2c", 0.25, 0.25, 0.2529], ["In", "2c", 0.25, 0.25, 0.7516]], "relaxed_in": "r²SCAN", "starting_structure": "a calculated one from the Alexandria database"}, "values": {"sites": {"Mg": {"Vzz_1e21_V_per_m2": -0.09, "asymmetry": 0.0, "isotope": "25Mg", "quadrupole_coupling_size_MHz": 0.419, "highest_NQR_line_MHz": 0.126}, "Hf": {"Vzz_1e21_V_per_m2": 4.59, "asymmetry": 0.0, "isotope": "177Hf", "quadrupole_coupling_size_MHz": 374, "highest_NQR_line_MHz": 80.2}, "Zr": {"Vzz_1e21_V_per_m2": -0.57, "asymmetry": 0.0, "isotope": "91Zr", "quadrupole_coupling_size_MHz": 2.45, "highest_NQR_line_MHz": 0.734}, "In": {"Vzz_1e21_V_per_m2": 13.2, "asymmetry": 0.0, "Vzz_axis": "along c", "isotope": "115In", "quadrupole_coupling_size_MHz": 246, "highest_NQR_line_MHz": 41.0}}}, "ground_state": {"method": "r²SCAN", "program": "dft", "energy_above_hull_meV_per_atom": 92, "magnetic_order": "none"}, "notes_on_the_results": {"notes": ["By Löwdin's projections, In's p orbital along the axis of Vzz holds 0.95 electrons, and the two across it 0.99 each on average. These counts move charge from anions to cations, so they compare only between sites with like neighbours, and to about 0.03 electron. In our tests an imbalance of under 0.2 electron followed the gradient poorly.", "At Mg, Hf and Zr, a coarser mesh of k-points may change the gradient by up to a quarter, or by 0.04 × 10²¹ V/m² where it is small."]}, "run_times": {"this_property": ["r²SCAN single point with electric field gradients (8 atoms, 2,250 k-points): 22 s on 16 vCPUs (Intel Xeon).", "r²SCAN single point with electric field gradients (8 atoms, 1,000 k-points): 19 s on 4 vCPUs (AMD EPYC).", "r²SCAN single point (8 atoms, 486 k-points): 41 s on 4 vCPUs (Intel Xeon).", "Together these used 9.9 vCPU-minutes."]}}